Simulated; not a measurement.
{"material": "A free film of tetragonal (P4₂/nmc) Hf0.5Zr0.5O2 with (110) faces, 6 layers of cations thick, at +3% biaxial strain, bare", "series": ["A free film of tetragonal (P4₂/nmc) Hf0.5Zr0.5O2 with (110) faces, 6 layers of cations thick, bare. What changes is the strain.", "A free film of a compound in the phase tetragonal (P4₂/nmc) with (110) faces, 6 layers of cations thick, at +3% biaxial strain, bare. What changes is the compound.", "A free film of Hf0.5Zr0.5O2 with faces that come from the fluorite cube's {100}, 6 layers of cations thick, at +3% biaxial strain, bare. What changes is the phase and its face."], "method": "Plane-wave PAW DFT in VASP 6.6.1, with static nuclei and a 600 eV cutoff, on a neutral periodic film of Hf6Zr6O24 with 14 Å of vacuum and a dipole correction. It was cut from the crystal's r²SCAN+rVV10 structure (indexed on a cell of 3.580, 3.580 and 5.181 Å at 90.0°, 90.0° and 90.0°), with a face of 5.214 × 5.336 Å at 90.0°. Hf and Zr fill alternate planes, which cross the film. Energies are on a 2×2 k-mesh that is shifted off Γ. Levels are on a 2×2 one with Γ, which can miss a band's edge, and so are HSE06's energies, as differences from r²SCAN+rVV10's. One-shot HSE06 is HSE06's energy and levels on r²SCAN+rVV10's orbitals, without self-consistency. There is no vibrational energy, substrate or electrode. The learned potential PET-MAD, with an electrostatic term of ours, relaxed 183 arrangements of a face on 1 cut between the layers of cations, with the inside held, and then 72 whole films. It also relaxed 27 starts made from the forms that like films take at another thickness or strain, in a smaller cell or in a like compound, or from its own with Hf and Zr exchanged. With steps from PET-MAD, r²SCAN+rVV10 relaxed 7 structures, and this is the lowest that keeps the phase. The others ended -1.32, -1.38, -1.39, -1.40, -1.46 and -3.12 eV from it. No larger cell was searched, and no other phase unless this film or a like one fell into it. It was held to the symmetry that it was cut with. The other functionals' values are single points on that structure and on its crystal's. By our own marks, a film keeps its phase if at most a twentieth of its middle layers' bonds break, as few are new, and as vectors they lie within 0.3 Å of the crystal's on average, and keep 40% of the differences between their lengths. A bond that moves by over 1.2 Å counts as broken.", "known_errors": ["r²SCAN+rVV10's bare surface energies, as means over Wulff shapes, against 17 measured on oxides, nearly all by calorimetry on powders: 28% off on average (our mark is 25%), and 7 are too large in size; the changes between them are 79% off (mark 50%), and 37 of 49 go the right way. This missed our marks. The measurements disagree too: monoclinic ZrO2 has 3.45 J/m² by its heat of solution (Radha et al., 2009), and 1.93 by that of adsorbing water (Drazin and Castro, 2015).", "r²SCAN+rVV10's shifts of the outer atoms, against 18 from diffraction on TiO2, Al2O3, MgO and ZnO: 64% off on average (our mark is 40%), and 12 are too large in size; 16 of 18 have the right sign. This missed our marks.", "The crystals' ionisation energies in HSE06, one-shot or self-consistent, against 9 from photoemission on oxides and GaN: 7% off on average (our mark is 10%), and 3 are too large in size; the changes between them are 71% off (mark 50%), and 24 of 27 go the right way. This missed our marks.", "A search with twice the effort, from another seed, found a lower form, by over 0.02 J/m², in 0 of 40 bare films that keep their phase. The largest gain was 0.00 J/m², or 0% of their mean surface energy.", "The records give the forms so found, but a film with no such start may have missed as much.", "In PBEsol, Quantum ESPRESSO's energies for each area differ from VASP's by 1.1% on average, in 82 of our bare films.", "On average over the 306 of our bare Hf0.5Zr0.5O2 films that had both, one-shot HSE06 differs from self-consistent HSE06 by 0.2% in the energy for each area, +0.05 eV (+0.6%) in the ionisation energy and +0.13 eV (+2.4%) in the gap."], "thickness_at_the_crystal's_density_nm": 1.5, "r²SCAN+rVV10_phase": "Of the 48 bonds that its middle has as cut, it has broken 0, and it has made 0 new. As vectors they lie 0.16 Å from the crystal's, and have 101% of the differences between their lengths. The coordination there is 5.9. So it keeps its phase, but only while its symmetry is held. Without its symmetry, the lowest film that was found lies 3.12 eV a cell (260 meV per cation) lower in r²SCAN+rVV10, at the same lattice. Of the 48 bonds that that one's middle has as cut, it has broken 8, and it has made 0 new. As vectors they lie 0.74 Å from the crystal's, and have 164% of the differences between their lengths. The coordination there is 6.7. So it has left its phase, as it was cut. Of the compound's crystals that we calculated, each turned and strained to fit, the nearest to its middle is monoclinic (P2₁/c), with the atoms a root-mean-square 0.05 Å off, and the next is non-polar orthorhombic (Pbcn), at 0.40 Å.", "energies": {"about": "The film's energy over that of its crystal under the same strain, for the area of its two faces, so it's their mean.", "surface_energy_J_per_m2": {"r²SCAN+rVV10": 2.36, "r²SCAN": 2.11, "PBEsol": 2.03, "LDA": 2.325, "one-shot HSE06": 2.01, "HSE06": 2.007, "spread_as_percent_of_the_main_value": 15}, "the_compound's_usual_phase": "monoclinic (P2₁/c)", "the_film's_energy_over_that_phase's_crystal_meV_per_cation": {"r²SCAN+rVV10": 852.1, "r²SCAN": 782.5, "PBEsol": 773.4, "LDA": 885.4, "one-shot HSE06": 780.3, "HSE06": 779.0}, "its_own_crystal's_part_of_that_meV_per_cation": {"r²SCAN+rVV10": 169.0, "r²SCAN": 171.9, "PBEsol": 185.8, "LDA": 212.5, "one-shot HSE06": 198.5, "HSE06": 198.1}}, "r²SCAN+rVV10_stress": {"about": "The film's stress beyond its crystal's, as the mean of its two faces. It's positive where a face would shrink, and x is along the cell's first axis.", "surface_stress_N_per_m": {"xx": 3.45, "yy": 6.67, "xy": 0.01}, "the_crystal's_own_GPa": {"xx": 13.42, "yy": 8.61, "xy": 0.0}}, "levels_eV": {"the_top's_vacuum_over_the_bottom's": {"r²SCAN+rVV10": 0.0, "r²SCAN": 0.0, "PBEsol": 0.0, "LDA": 0.01, "HSE06": 0.0}, "about_the_edges": "Against the vacuum beside each face. The film's own edges are its last filled and first empty levels, wherever in the film they lie. The crystal's edges are those of the bulk, placed by the mean potential at the middle layers' cations, so they leave out surface states and confinement.", "the_film's_own_edges": {"r²SCAN+rVV10": {"top": {"ionisation_energy": 7.04, "electron_affinity": 3.53}, "bottom": {"ionisation_energy": 7.04, "electron_affinity": 3.53}, "gap": 3.51}, "one-shot HSE06": {"top": {"ionisation_energy": 7.8, "electron_affinity": 3.06}, "bottom": {"ionisation_energy": 7.8, "electron_affinity": 3.06}, "gap": 4.74}, "HSE06": {"top": {"ionisation_energy": 7.74, "electron_affinity": 3.14}, "bottom": {"ionisation_energy": 7.74, "electron_affinity": 3.14}, "gap": 4.61}}, "the_crystal's_edges": {"r²SCAN+rVV10": {"top": {"ionisation_energy": 7.88, "electron_affinity": 3.23}, "bottom": {"ionisation_energy": 7.88, "electron_affinity": 3.23}, "gap": 4.65}, "one-shot HSE06": {"top": {"ionisation_energy": 8.58, "electron_affinity": 2.73}, "bottom": {"ionisation_energy": 8.58, "electron_affinity": 2.73}, "gap": 5.85}, "HSE06": {"top": {"ionisation_energy": 8.56, "electron_affinity": 2.81}, "bottom": {"ionisation_energy": 8.56, "electron_affinity": 2.81}, "gap": 5.75}}}, "r²SCAN+rVV10_structure": {"about": "Coordinations are Hoppe's effective ones, with their weighted bond lengths. An anion's charge is Bader's, with its hydrogens'. A face's anions are those down to 1.2 Å under its outer layer of cations.", "space_group_within_0.05_A": "P222_1", "its_cut_leaves_two_like_faces": true, "the_crystal": {"coordination": 5.9, "bond_A": 2.138, "bader_charge_e": 2.67, "anions": ["8 O on 4 cations at 2.26 Å, -1.34 e"]}, "layers_of_cations_from_the_top": {"coordination": [5.0, 5.8, 5.9, 5.9, 5.8, 5.0], "bond_A": [2.103, 2.153, 2.145, 2.145, 2.153, 2.103], "bader_charge_e": [2.61, 2.67, 2.67, 2.67, 2.67, 2.61]}, "spacings_between_them_A": [2.546, 2.53, 2.514, 2.53, 2.546], "their_changes_from_the_crystal's_percent": [1.9, 1.2, 0.6, 1.2, 1.9], "each_face's_anions_and_any_foreign_ones_inside": {"top": ["2 O on 2 cations at 2.07 Å, -1.28 e", "2 O on 3 cations at 2.20 Å, -1.35 e"], "bottom": ["2 O on 2 cations at 2.07 Å, -1.28 e", "2 O on 3 cations at 2.20 Å, -1.35 e"]}, "cell_A": [[5.214, 0.0, 0.0], [0.0, 5.336, 0.0], [0.0, 0.0, 28.5]], "fractional_positions": {"O": "0.7494 0.7436 0.7537; 0.2506 0.2564 0.7537; 0.2482 0.7740 0.6900; 0.7518 0.2260 0.6900; 0.2732 0.2903 0.6656; 0.7268 0.7097 0.6656; 0.7484 0.3034 0.5938; 0.2516 0.6966 0.5938; 0.7313 0.8183 0.5815; 0.2687 0.1817 0.5815; 0.2500 0.3289 0.5000; 0.2500 0.8041 0.5000; 0.7500 0.1959 0.5000; 0.7500 0.6711 0.5000; 0.7687 0.8183 0.4185; 0.2313 0.1817 0.4185; 0.7516 0.3034 0.4062; 0.2484 0.6966 0.4062; 0.2268 0.2903 0.3344; 0.7732 0.7097 0.3344; 0.2518 0.7740 0.3100; 0.7482 0.2260 0.3100; 0.2494 0.2564 0.2463; 0.7506 0.7436 0.2463", "Zr": "0.0000 0.0000 0.7261; 0.5000 0.0000 0.6319; 0.0000 0.0000 0.5421; 0.5000 0.0000 0.4579; 0.0000 0.0000 0.3681; 0.5000 0.0000 0.2739", "Hf": "0.5000 0.5000 0.7183; 0.0000 0.5000 0.6338; 0.5000 0.5000 0.5461; 0.0000 0.5000 0.4539; 0.5000 0.5000 0.3662; 0.0000 0.5000 0.2817"}}, "run_times": ["a crystal's r²SCAN+rVV10 relaxation in VASP, with steps from PET-MAD, 6 runs (12 to 24 atoms): 246 to 776 s each on 16 vCPUs (AMD EPYC, Intel Xeon).", "a search of the faces with the learned potential PET-MAD, 2 runs (36 atoms): 171 to 199 s each on 16 vCPUs (Intel Xeon).", "a film's r²SCAN+rVV10 relaxation in VASP, with steps from PET-MAD, 12 runs (36 atoms): 484 to 2,456 s each on 16 vCPUs (AMD EPYC, Intel Xeon).", "relaxations with the learned potential PET-MAD, 4 runs (36 atoms): 45 to 133 s each on 8 vCPUs (AMD EPYC, Intel Xeon).", "a film's single points in VASP, in r²SCAN+rVV10, r²SCAN, PBEsol and the LDA, with Bader's charges by critic2 (36 atoms): 604 s on 16 vCPUs (Intel Xeon).", "a film's one-shot HSE06 single point in VASP, after one in r²SCAN+rVV10 (36 atoms): 452 s on 16 vCPUs (Intel Xeon).", "a film's HSE06 single point in VASP, after one in r²SCAN+rVV10 (36 atoms): 2,854 s on 32 vCPUs (AMD EPYC).", "a crystal's single points in VASP, in r²SCAN+rVV10, r²SCAN, PBEsol and the LDA, with Bader's charges by critic2, 2 runs (12 atoms): 136 to 178 s each on 8 vCPUs (Intel Xeon).", "a crystal's one-shot HSE06 single point in VASP, after one in r²SCAN+rVV10, 4 runs (12 atoms): 97 to 210 s each on 8 vCPUs (AMD EPYC).", "a crystal's HSE06 single point in VASP, after one in r²SCAN+rVV10, 2 runs (12 atoms): 750 to 773 s each on 16 vCPUs (AMD EPYC).", "a crystal's single points in VASP, in r²SCAN+rVV10, r²SCAN, PBEsol and the LDA, with Bader's charges by critic2, 2 runs (12 atoms): 192 to 322 s each on 16 vCPUs (AMD EPYC).", "a crystal's HSE06 single point in VASP, after one in r²SCAN+rVV10, 2 runs (12 atoms): 929 to 1,123 s each on 32 vCPUs (AMD EPYC)."]}